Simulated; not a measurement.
{"material": "amorphous Ge₁₄Te₄₆Se₄₀", "nominal_atomic_percent": {"Ge": 14.0, "Se": 40.0, "Te": 46.0}, "how_its_cells_were_made": "A learned potential (a NEP) cooled 6 melts of about 100 atoms (starting temperature 1200 K) at 0.7 K/ps, under 0.3 GPa, and another, PET-MAD, annealed them. VASP, in r²SCAN+rVV10 without spin, then relaxed each glass's atoms and volume at 0 K. The melts were cooled under a load, which was chosen to bring six trial glasses near their measured densities. So fast a quench leaves more disorder than a real glass has, and the composition may really crystallise or unmix.", "cell": "Number 2 of 6. One cell's values scatter about the glass's.", "atoms_in_the_cell": {"Ge": 14, "Se": 40, "Te": 46}, "structure": {"method": "A learned potential's quench, last relaxed in r²SCAN+rVV10 by our DFT code.", "cubic_cell_side_angstrom": 14.928, "positions_angstrom": {"Ge": [[8.51, 6.57, 12.27], [4.4, 10.11, 2.38], [3.03, 12.8, 0.36], [2.67, 2.9, 5.94], [0.94, 3.22, 14.1], [1.88, 7.46, 2.27], [2.64, 7.0, 9.56], [8.3, 9.7, 12.12], [6.31, 11.35, 14.45], [4.21, 6.22, 6.98], [9.59, 9.5, 7.08], [2.1, 6.44, 14.29], [9.74, 12.53, 13.82], [4.23, 1.11, 8.81]], "Se": [[2.0, 11.8, 13.38], [3.6, 8.29, 3.67], [2.84, 5.17, 5.31], [6.35, 11.07, 12.11], [2.65, 5.35, 1.42], [7.4, 10.19, 7.83], [8.29, 14.3, 13.06], [10.17, 11.18, 11.89], [6.12, 1.27, 10.29], [3.84, 13.75, 8.3], [10.0, 7.21, 7.05], [14.76, 7.22, 3.47], [5.28, 13.43, 0.02], [14.85, 3.11, 1.38], [0.29, 5.37, 13.19], [4.36, 14.14, 4.4], [2.36, 1.81, 3.88], [0.0, 1.53, 12.74], [3.96, 6.7, 12.81], [11.87, 8.24, 13.06], [9.93, 10.07, 4.78], [10.63, 5.44, 12.22], [6.23, 6.99, 6.07], [2.51, 11.51, 2.29], [6.26, 10.88, 3.64], [11.65, 13.2, 0.05], [2.99, 8.22, 7.56], [11.16, 10.53, 8.57], [5.13, 9.43, 0.24], [2.93, 8.37, 11.53], [1.99, 14.9, 0.82], [10.82, 14.17, 10.49], [8.47, 8.22, 14.0], [8.47, 11.3, 0.51], [7.97, 3.79, 2.11], [8.17, 8.07, 10.41], [1.51, 8.6, 0.21], [4.81, 2.31, 6.86], [0.71, 2.59, 7.32], [3.29, 3.01, 14.08]], "Te": [[2.21, 2.01, 10.17], [0.79, 10.23, 8.98], [7.34, 0.5, 3.79], [11.47, 2.07, 3.31], [14.11, 9.71, 3.54], [9.48, 14.79, 1.94], [4.85, 11.95, 5.49], [14.25, 9.8, 6.58], [10.14, 12.59, 4.91], [8.28, 4.32, 8.25], [1.67, 14.49, 4.97], [7.15, 5.95, 1.04], [7.39, 4.73, 5.61], [9.52, 2.21, 5.51], [12.52, 0.56, 9.06], [10.28, 13.12, 8.13], [9.33, 3.32, 11.37], [4.52, 5.23, 9.37], [14.05, 11.69, 10.65], [7.89, 1.56, 8.47], [13.74, 8.45, 11.32], [8.09, 7.76, 2.91], [12.09, 9.62, 1.49], [6.95, 4.52, 12.49], [8.87, 1.32, 14.62], [0.42, 14.14, 10.08], [12.95, 4.2, 4.5], [14.21, 0.94, 5.93], [13.82, 6.58, 7.61], [5.88, 2.28, 2.36], [11.35, 3.96, 6.82], [12.29, 3.14, 10.03], [0.46, 5.48, 9.49], [3.03, 13.09, 10.69], [13.03, 7.34, 0.32], [12.49, 2.3, 12.87], [14.84, 13.6, 1.41], [3.36, 0.87, 12.43], [14.2, 12.71, 6.6], [7.44, 12.64, 7.19], [11.06, 5.42, 0.99], [14.32, 12.35, 13.85], [10.49, 6.31, 3.48], [11.79, 7.72, 9.26], [13.04, 1.42, 0.81], [12.84, 12.9, 4.18]]}}, "density": {"method": "The volume that VASP's r²SCAN+rVV10 gave after the learned potential's quench.", "known_error": "It was about 4% under the measured density in 32 chalcogenide glasses and films.", "g_per_cm3": 5.01}, "thermal_conductivity": {"method": "Calculated by the harmonic theory of Allen and Feldman, in r²SCAN+rVV10 without spin, by our plane-wave PAW DFT code. That relaxed the cell's atoms again at its volume, to 0.003 eV/Å, and found its force constants by perturbation theory, at 300 eV and Γ. They were interpolated to 4×4×4 wavevectors. The long-ranged forces of the Born charges are left out in this cell, where the filled and empty levels at that k-point, which may be a defect's, lie within 0.5 eV, and the levels there are smeared by 0.05 eV. A mode's diffusivity sums its couplings to the others by the heat flux, and we gave that sum's delta function a Gaussian's standard deviation of 0.3 meV, which is four spacings of the lower half of the modes. The modes have Bose–Einstein statistics, and the structure is frozen at every temperature. Anharmonicity, the long free paths of sound waves, any electrons' heat and a film's interfaces are left out.", "known_error": "It usually reads low, and it failed its check on changes. For about 35 chalcogenide glasses and films at room temperature, it gave a median of about 0.75 of the measured value, and 0.6 to 1.15 for eight in ten. Most bulk selenides read about 0.7, as did Ge₂Sb₂Te₅, the best-measured film, while one laboratory's films and two Te-rich glasses mostly read high. It followed the changes among bulk Ge–Ga–Se glasses, but among like tellurides it did worse than assuming none. Other temperatures are unchecked, and many such glasses soften or crystallise below 600 K.", "cautions": ["Some of these results are doubtful; see the notes after them."], "at_300_k_w_per_m_k": 0.124, "along_x_y_and_z_at_300_k_w_per_m_k": [0.123, 0.123, 0.125], "by_temperature_w_per_m_k": {"100 K": 0.117, "150 K": 0.121, "200 K": 0.123, "250 K": 0.123, "300 K": 0.124, "400 K": 0.124, "500 K": 0.124, "600 K": 0.125}, "notes_on_the_results": {"cautions": ["In this cell, some interpolated modes away from Γ are imaginary, and are left out."]}}, "run_times": ["r²SCAN+rVV10 relaxation, perturbation theory and Allen–Feldman sums in our DFT code (100 atoms): 2,865 s on 16 vCPUs (AMD EPYC)."]}